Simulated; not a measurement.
{"formula": "YbCl2", "space_group": "Pbca", "property": "effective masses", "method": {"name": "r²SCAN without spin–orbit coupling or phonons, as the bare bands' conductivity masses, averaged over each edge's carriers at 300 K", "program": "The DFT code and BoltzTraP2 26.3.1"}, "notes": ["A carrier's mass is the harmonic mean over directions.", "The distance to the next band is the least at one k-point, among the states within 0.1 eV of the edge.", "Spin–orbit coupling on its heavy atoms can change the masses markedly.", "Spin–orbit coupling splits a degenerate valence top, and can make the holes' density-of-states mass lighter.", "Values are capped at 50 mₑ. A heavier mass is only rough, and the interpolation's noise can make it far too light.", "r²SCAN puts ytterbium's filled 4f states too high, so the holes here may be theirs where a real crystal's aren't.", "Coordinates of k are in the reciprocal axes of the conventional cell.", "The remaining notes are on the crystal's structure and ground state.", "r²SCAN binds trivalent Yb too weakly, by about 0.6 eV for each Yb atom beyond its usual error, and divalent YbCl₂ by 0.4, in our tests against measurement.", "r²SCAN puts ytterbium's filled 4f states too high, so the real gap may be much wider than r²SCAN's.", "With spin–orbit coupling a gap in r²SCAN is usually too narrow, so it needn't be nearer the real one than the gap without."], "caution": "Some of these results are doubtful; see the notes after them.", "structure": {"cell": {"a": 6.647, "b": 13.002, "c": 6.896}, "sites": [["Yb", "8c", 0.23, 0.1115, 0.0465], ["Cl", "8c", 0.0028, 0.0303, 0.7357], ["Cl", "8c", 0.1479, 0.706, 0.3858]], "relaxed_in": "r²SCAN", "starting_structure": "a calculated one from the Materials Project"}, "values": {"electron_mass_mₑ": 0.37, "electron_masses_by_direction_mₑ": {"along c": 0.34, "along a": 0.38, "along b": 0.39}, "electron_density_of_states_mass_mₑ": 0.36, "effective_density_of_conduction_states_at_300_K_per_cm3": 5.5e+18, "conduction_bottom_at": "Γ", "distance_to_the_next_conduction_band_eV": 0.38, "hole_mass_mₑ": "over 50", "hole_masses_by_direction_mₑ": {"along c": "over 50", "along a": "over 50", "along b": "over 50"}, "hole_density_of_states_mass_mₑ": "over 50", "valence_top_at": "zone-boundary point k = (0.5, 0, 0)", "distance_to_the_next_valence_band_eV": 0.0}, "ground_state": {"method": "r²SCAN", "program": "dft", "energy_above_hull_meV_per_atom": 0, "magnetic_order": "none"}, "notes_on_the_results": {"notes": ["The valence band comes within 0.02 eV of its top at Γ too.", "Holes, whose edge lies at the zone-boundary point k = (0.5, 0, 0): 260 mₑ along c, 280 along a and 610 along b, with a harmonic mean of 330. Their band comes within 0.02 eV of that edge at Γ, where the gap counts as direct. Their density-of-states mass, with all bands and valleys, is 82 mₑ. Two bands meet at the edge, to within 5 meV.", "The gap of these bands, 1.34 eV, is well under HSE06's, 3.53, so their edges may be other states than the real ones, or have other shapes.", "The interpolation failed our checks on a uniform k-mesh of 100 points, so these masses are from one of 252, with any finer points near the band edges.", "The remaining notes are on the crystal's structure and ground state.", "The ground state's band edges weren't searched for again with spin–orbit coupling, so its gap with that may be too wide."], "on_the_method": {"known_error": "We have no test on bands as narrow as its holes', whose masses depend strongly on the functional, and whose real carriers often hop as small polarons."}}, "run_times": {"this_property": ["r²SCAN single point with band energies, 12 runs (24 atoms, 18 k-points): from 13 s (bands at 27 k-points) to 85 s (bands at 320 k-points) on 16 vCPUs (AMD EPYC), summing to 10 min.", "r²SCAN single point with band energies, 2 runs (24 atoms, 18 k-points, bands at 1 k-point): 17 to 19 s each on 4 vCPUs (AMD EPYC).", "BoltzTraP2, band interpolation and Boltzmann transport, 2 runs (24 atoms, 60 bands): 22 s (292 irreducible k-points) and 74 s (847 irreducible k-points) on 4 vCPUs (AMD EPYC).", "Together these used 2.9 vCPU-hours."]}}